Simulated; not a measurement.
{"series": "Mo in the voids of amorphous equal alloys of Zr", "what_changes": "the other metal", "about": "These values are gathered from the members' own records, and the series may have further members that aren't given here. A pair of members is compared in the methods that have both. The methods disagree on it if two put it in opposite orders, each by more than any stated margin, and it's otherwise too close to tell if one is within that margin. Signs are counted likewise. A percentage is null where the mean size is within the margin. Agreement between methods doesn't show that they're right.", "quantities": [{"quantity": "the mean solution energy of an extra atom that was put into a void, against its element, in eV", "methods_and_checks": ["Plane-wave PAW DFT, on paths that a learned potential proposed, in cells of 100 to 120 atoms that learned potentials quenched. The other methods are single points on them, and PBEsol's and RPBE's are scaled to their own volumes. This missed its check. In 16 scored cases in glasses of metals alone, the main method's mean barrier was on average 48% from the measured activation energy of diffusion (Hahn et al., 1987; Dörner and Mehrer, 1991; Sharma et al., 1994; Faupel et al., 2003; Rigoni et al., 2024), and too low in all, where our mark was 20%. So these single hops' barriers and rates shouldn't be taken for those of long-range diffusion. Changes between guests in one glass were off by a mean of 0.18 eV, or 65% of their measured size, and 8 of the 8 over 0.3 eV had the right sign. Ag's mean barrier in CuZr was 32% over a doubtful measurement that we had set aside beforehand. No solution energy was checked. Sites differ, so in nitrides and carbides a case's mean solution energy has a standard error of about 0.24 eV (34% of its typical size), and its mean barrier one of 0.23 eV (18%). In other hosts those are 0.16 eV (26%) and 0.18 eV (16%)."]}, {"quantity": "the mean barrier of the lowest single hop that was found from where it came to rest, in eV", "methods_and_checks": ["Plane-wave PAW DFT, on paths that a learned potential proposed, in cells of 100 to 120 atoms that learned potentials quenched. The other methods are single points on them, and PBEsol's and RPBE's are scaled to their own volumes. This missed its check. In 16 scored cases in glasses of metals alone, the main method's mean barrier was on average 48% from the measured activation energy of diffusion (Hahn et al., 1987; Dörner and Mehrer, 1991; Sharma et al., 1994; Faupel et al., 2003; Rigoni et al., 2024), and too low in all, where our mark was 20%. So these single hops' barriers and rates shouldn't be taken for those of long-range diffusion. Changes between guests in one glass were off by a mean of 0.18 eV, or 65% of their measured size, and 8 of the 8 over 0.3 eV had the right sign. Ag's mean barrier in CuZr was 32% over a doubtful measurement that we had set aside beforehand. No solution energy was checked. Sites differ, so in nitrides and carbides a case's mean solution energy has a standard error of about 0.24 eV (34% of its typical size), and its mean barrier one of 0.23 eV (18%). In other hosts those are 0.16 eV (26%) and 0.18 eV (16%)."], "members": [{"member": "amorphous Co₅₀Zr₅₀"}, {"member": "amorphous Ni₅₀Zr₅₀", "note": "In 3 of 6 places it took a host atom's site.", "r²SCAN": 0.93, "PBEsol": 0.93, "RPBE": 0.83}, {"member": "amorphous Cu₅₀Zr₅₀", "note": "In 2 of 6 places it took a host atom's site.", "r²SCAN": 0.87, "PBEsol": 0.9, "RPBE": 0.84}, {"member": "amorphous Ru₅₀Zr₅₀", "note": "In 1 of 6 places it took a host atom's site. Its record has doubts on 1 of 6 places.", "r²SCAN": 1.04, "PBEsol": 1.09, "RPBE": 0.99}]}, {"quantity": "the mean energy at that hop's top, against the guest's element, in eV", "methods_and_checks": ["Plane-wave PAW DFT, on paths that a learned potential proposed, in cells of 100 to 120 atoms that learned potentials quenched. The other methods are single points on them, and PBEsol's and RPBE's are scaled to their own volumes. This missed its check. In 16 scored cases in glasses of metals alone, the main method's mean barrier was on average 48% from the measured activation energy of diffusion (Hahn et al., 1987; Dörner and Mehrer, 1991; Sharma et al., 1994; Faupel et al., 2003; Rigoni et al., 2024), and too low in all, where our mark was 20%. So these single hops' barriers and rates shouldn't be taken for those of long-range diffusion. Changes between guests in one glass were off by a mean of 0.18 eV, or 65% of their measured size, and 8 of the 8 over 0.3 eV had the right sign. Ag's mean barrier in CuZr was 32% over a doubtful measurement that we had set aside beforehand. No solution energy was checked. Sites differ, so in nitrides and carbides a case's mean solution energy has a standard error of about 0.24 eV (34% of its typical size), and its mean barrier one of 0.23 eV (18%). In other hosts those are 0.16 eV (26%) and 0.18 eV (16%)."], "members": [{"member": "amorphous Co₅₀Zr₅₀"}, {"member": "amorphous Ni₅₀Zr₅₀", "note": "In 3 of 6 places it took a host atom's site.", "r²SCAN": 1.81, "PBEsol": 1.77, "RPBE": 1.69}, {"member": "amorphous Cu₅₀Zr₅₀", "note": "In 2 of 6 places it took a host atom's site.", "r²SCAN": 1.67, "PBEsol": 1.66, "RPBE": 1.55}, {"member": "amorphous Ru₅₀Zr₅₀", "note": "In 1 of 6 places it took a host atom's site. Its record has doubts on 1 of 6 places.", "r²SCAN": 1.91, "PBEsol": 1.79, "RPBE": 1.75}]}]}